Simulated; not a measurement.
{"formula": "RuSb2", "space_group": "Pnnm", "property": "point defect", "of": {"defect": "Sn on Sb's site"}, "method": {"name": "HSE06 supercell at one k-point, with the atoms held where r²SCAN left them after a search in PBEsol, and corrected for its size", "program": "VASP 6.6.1, with our DFT code for the band gap and the permittivities, and pydefect 0.10.1 for the correction", "known_error": "Only two deep acceptors' levels were checked, which were 0.06 and 0.13 eV deeper than measured."}, "notes": ["Charges from +1 to −1 were calculated, in a supercell of 48 atoms whose images lie 11.1 Å apart. There, at one mean-value k-point, away from Γ, VASP relaxed nine defect structures with PBEsol, and then, with r²SCAN, the best at each charge that the defect held. A relaxation stops, often at its first step in the second functional, once it is predicted to gain under 4 meV more in the first or 8 meV in the second, and that gain is counted. One that runs out of steps may have up to 50 meV left. The size correction (after Kumagai and Oba) uses a static permittivity of 31 to 36 by axis.", "Only the nearest neighbours are listed, so longer bonds may be left out."], "caution": "Some of these results are doubtful; see the notes after them.", "values": {"host_band_gap_eV": 0.49, "stable_charges": [1, 0, -1], "transition_levels": [{"charges": "+1/0", "above_valence_band_eV": null, "below_conduction_band_eV": null}, {"charges": "0/-1", "above_valence_band_eV": null, "below_conduction_band_eV": null}]}, "structure": {"cell": {"a": 5.979, "b": 6.714, "c": 3.214}, "sites": [["Ru", "2a", 0, 0, 0], ["Sb", "4g", 0.1825, 0.3588, 0]], "relaxed_in": "r²SCAN", "starting_structure": "a measured one from the Crystallography Open Database"}, "ground_state": {"method": "r²SCAN", "program": "our DFT code", "energy_above_hull_meV_per_atom": 0, "magnetic_order": "none"}, "notes_on_the_results": {"notes": ["VASP then ran HSE06 on three of the defect's structures and on the perfect cell, with the atoms held. Those are the states that were stable in r²SCAN or might become so, and the hybrid hasn't tested any other charge. The valence-band top is the perfect cell's highest level, moved by r²SCAN's step from its k-point to the true top, and the gap of 0.5 eV is HSE06's by our DFT code. These values leave out spin–orbit coupling, which widens the ground state's gap by 0.03 eV.", "A carrier that is widely spread in r²SCAN isn't shown to be localised in the hybrid. In so small a cell its exchange with itself and the size correction then make its level too deep, so that isn't settled. In our tests such acceptors came out 0.15 to 0.35 eV deeper than measured.", "As the Fermi level rises through the gap, the defect's charge goes from +1 to 0, then −1. (+1/0) isn't settled, and came out 0.05 eV above the valence-band top and 0.44 eV below the conduction-band bottom. (0/−1) isn't settled, and came out 0.08 eV above the valence-band top and 0.41 eV below the conduction-band bottom.", "Counting from the valence-band top, the study from r²SCAN's energies, in the same gap, has (+1/−1) at 0.10 eV.", "At a charge of −1, it has 3 Ru at 2.65 to 2.71 Å and 3 Sb at 2.87 to 3.19 Å, where Sb had 3 Ru at 2.66 Å and 3 Sb at 2.89 to 3.21 Å. At a charge of 0, with one unpaired electron and 38% of the atoms' spin on one Sb and one Sn, it has 3 Ru at 2.68 Å and 3 Sb at 3.01 to 3.19 Å, where Sb had 3 Ru at 2.66 Å and 3 Sb at 2.89 to 3.21 Å. At a charge of +1, it has 3 Ru at 2.59 to 2.64 Å and 2 Sb at 3.21 Å, where Sb had 3 Ru at 2.66 Å and 3 Sb at 2.89 to 3.21 Å (of which 1 Sb is now 3.58 Å away), and lies 0.3 Å off the site.", "The remaining notes are on the crystal's structure and ground state.", "In r²SCAN, a gap as narrow as this crystal's is often half the real one, or less."]}, "run_times": {"this_property": ["Our DFT code, r²SCAN single point (6 atoms, 72 k-points): 6 s on 4 vCPUs (AMD EPYC).", "Our DFT code, HSE06 single point with band energies, 3 runs (6 atoms, 108 k-points): from 66 s (bands at 7 k-points) to 93 s (bands at 9 k-points) on 16 vCPUs (AMD EPYC), summing to 4.0 min.", "Our DFT code, r²SCAN single point with band energies (6 atoms, 225 k-points, bands at 4 k-points): 10 s on 4 vCPUs (AMD EPYC).", "Our DFT code, r²SCAN DFPT Γ-point phonons, permittivity and Born charges with their ground state (6 atoms, 300 k-points, further k-points of its own for the field's response): 67 s on 16 vCPUs (AMD EPYC).", "pydefect, finite-size charge corrections, 10 runs: 2 to 3 s each on 4 vCPUs (AMD EPYC), summing to 24 s.", "Its runs, timed or not, include those on the perfect crystal, and the semilocal search for the defect's structures."]}}